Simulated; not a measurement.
{"formula": "LaNiSb2", "space_group": "I4/mmm", "property": "relaxed structure and formation energy", "method": {"name": "r²SCAN", "program": "dft", "known_error": "On compounds other than oxides and halides in our tests, it missed measured formation enthalpies by 0.06 eV per atom and volumes by 1.6% on average. Its competing phases and elements may have used any of our builds. Put on one zero, their energies agreed within 0.13 meV per atom in nine of ten, but about one magnetic run in fifty ended in another state."}, "notes": ["A learned potential took the relaxation's first steps, and DFT finished it. No distortion of lower symmetry was looked for, except any that an order of spins or orbitals brings, so the crystal may be unstable against one.", "The values with spin–orbit coupling rest on a further run, with no atom moved. All the others leave it out.", "The hull is built from a list of measured and predicted phases of these elements, in the same method. Most of those were relaxed by a learned potential and then loosely by DFT, which in a few left the potential's cell as it was.", "In our tests the cohesive energies of 22 transition metals missed by 0.4 eV per atom on average, and a compound carries its elements' errors in proportion.", "The states at the Fermi level are averaged over about 0.1 eV.", "A label such as Sb1 counts that element's sites, in the structure's order.", "The formation energy is relative to double hcp La, ferromagnetic fcc Ni and rhombohedral Sb."], "structure": {"cell": {"a": 4.431, "c": 20.099}, "sites": [["La", "4e", 0, 0, 0.1284], ["Ni", "4d", 0, 0.5, 0.25], ["Sb", "4c", 0, 0.5, 0], ["Sb", "4e", 0, 0, 0.3117]], "relaxed_in": "r²SCAN", "before_relaxation": {"source": "a calculated one from the Alexandria database", "space_group": "I4/mmm", "cell": {"a": 4.456, "c": 19.89}, "sites": [["La", "4e", 0, 0, 0.1287], ["Ni", "4d", 0, 0.5, 0.25], ["Sb", "4c", 0, 0.5, 0], ["Sb", "4e", 0, 0, 0.3143]]}}, "values": {"formation_energy_eV_per_atom": -0.84, "energy_above_hull_meV_per_atom": 54, "cohesive_energy_eV_per_atom": 4.26, "band_gap_eV": 0.0, "states_at_fermi_level_per_eV_per_atom": 0.66, "unenhanced_sommerfeld_coefficient_mJ_per_K2_per_mol_of_atoms": 1.56, "density_g_per_cm3": 7.43, "volume_Å3_per_atom": 24.66, "magnetic_order": "none", "formation_energy_with_spin_orbit_eV_per_atom": -0.841, "band_gap_with_spin_orbit_eV": 0.0, "states_at_fermi_level_with_spin_orbit_per_eV_per_atom": 0.67, "dimensions_of_bonding": 3, "is_polar": false, "nearest_neighbours_Å": {"Ni–Sb": 2.54, "Sb–Sb": 3.13, "La–Ni": 3.3}, "neighbours": {"La": "4 Ni at 3.30 Å and 8 Sb (4 at 3.36 and 4 at 3.40 Å) [1 more Sb at 3.68 Å]", "Ni": "4 Sb at 2.54 Å, 4 Ni at 3.13 Å and 4 La at 3.30 Å", "Sb1": "4 Sb at 3.13 Å and 4 La at 3.40 Å", "Sb2": "4 Ni at 2.54 Å and 4 La at 3.36 Å [1 more La at 3.68 Å]"}, "lowest_mixture_of_other_formulas": [{"formula": "LaSb", "space_group": "Fm-3m", "share_of_atoms": 0.5, "formation_energy_eV_per_atom": -1.534, "structure_is_from": "the Materials Project"}, {"formula": "NiSb", "space_group": "P6_3/mmc", "share_of_atoms": 0.5, "formation_energy_eV_per_atom": -0.255, "structure_is_from": "the Materials Project"}], "energy_above_that_mixture_meV_per_atom": 54}, "notes_on_the_results": {"notes": ["Another structure of this formula, one from the Materials Project in space group P4/nmm, lies 10 meV per atom below the crystal. That structure has a formation energy of −0.851 eV per atom and 24.7 Å³ per atom, and is listed with 8 atoms in its primitive cell. On its own mesh of k-points, that structure's gap is zero in r²SCAN. The Materials Project or the COD lists a sample in that space group.", "No lower state came from starting with parallel or opposed spins."]}, "run_times": {"relaxation_and_ground_state": ["The learned potential PET-OMat, first guess at the structure, which DFT may not use (8 atoms): 8 s on 4 vCPUs (Intel Xeon).", "r²SCAN single point, 9 runs: from 8 s (8 atoms, 243 k-points, light settings) to 25 s (16 atoms, 100 k-points, spin-polarised, light settings) on 4 vCPUs (AMD EPYC), summing to 2.3 min.", "r²SCAN single point, 2 runs (16 atoms, 100 k-points, spin-polarised, light settings): 11 to 13 s each on 16 vCPUs (AMD EPYC).", "r²SCAN relaxation (8 atoms, 243 k-points, 5 steps): 19 s on 4 vCPUs (AMD EPYC).", "r²SCAN single point with band energies (8 atoms, 243 k-points, bands at 127 k-points): 9 s on 16 vCPUs (AMD EPYC).", "r²SCAN single point with density of states (8 atoms, 147 k-points, 1,176-point k-mesh for the density of states): 19 s on 4 vCPUs (AMD EPYC).", "r²SCAN+SOC single point with density of states (8 atoms, 147 k-points, 1,176-point k-mesh for the density of states): 20 s on 16 vCPUs (AMD EPYC).", "Together these used 27 vCPU-minutes."]}}